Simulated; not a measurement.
{"formula": "BaB2S3O13", "space_group": "Pnma", "property": "refractive index and optical absorption", "method": {"name": "r²SCAN by independent particles, moved to HSE06's gap, without excitons, local fields, phonons or spin–orbit coupling", "program": "dft", "known_error": "In our tests on 54 crystals with direct gaps over 1.2 eV, it missed the refractive index measured below the gap by 3% on average, while Abbe numbers were about a quarter too high, and absorption near the edge was often only half the measured."}, "notes": ["The onsets share the error of HSE06's gap. In our tests on 19 crystals other than halides to which it gave over 6 eV, HSE06 missed the measured gap, mostly an edge of absorption, by 0.65 eV on average, and was usually too narrow.", "The remaining notes are on the crystal's structure and ground state.", "The gap in r²SCAN is typically 20 to 30% too narrow, by our tests."], "structure": {"cell": {"a": 17.283, "b": 12.519, "c": 4.438}, "sites": [["Ba", "4c", 0.2166, 0.25, 0.0256], ["B", "8d", 0.0816, 0.6502, 0.5624], ["S", "4c", 0.0449, 0.25, 0.6381], ["S", "8d", 0.1497, 0.564, 0.0566], ["O", "4c", 0.0473, 0.25, 0.96], ["O", "4c", 0.1218, 0.25, 0.5081], ["O", "4c", 0.3813, 0.25, 0.0319], ["O", "8d", 0.0013, 0.1526, 0.5199], ["O", "8d", 0.0808, 0.6067, 0.8793], ["O", "8d", 0.1215, 0.5654, 0.3826], ["O", "8d", 0.165, 0.0453, 0.9824], ["O", "8d", 0.2152, 0.6356, 0.0225]], "relaxed_in": "r²SCAN", "starting_structure": "a calculated one from the Materials Project"}, "values": {"refractive_index_at_long_wavelengths": 1.6, "electronic_permittivity": 2.55, "refractive_index_at_589_nm": 1.61, "refractive_index_at_589_nm_by_polarisation": {"along a": 1.61, "along b": 1.61, "along c": 1.6}, "birefringence_at_long_wavelengths": 0.006, "birefringence_at_589_nm": 0.006, "abbe_number": 88, "onset_of_direct_absorption_at_1_per_μm_eV": 9.07, "onset_above_band_gap_eV": 0.6, "onset_of_direct_absorption_at_10_per_μm_eV": 9.48, "direct_absorption_at_589_nm_per_μm": 0, "efficiency_of_an_ideal_solar_cell_0.5_μm_thick_by_direct_absorption_percent": 0.0}, "ground_state": {"method": "r²SCAN", "program": "dft", "energy_above_hull_meV_per_atom": 0, "magnetic_order": "none"}, "notes_on_the_results": {"notes": ["Every transition is moved up by 1.24 eV, which makes the least direct gap 8.55 eV, as in HSE06. The band gap in HSE06 is 8.47 eV, and without phonons nothing is absorbed between the two.", "The transition across r²SCAN's least direct gap, at Γ, is forbidden or nearly so: its Kane energy 2|p|²/m is under 0.01 eV. The first transition at that point whose mean Kane energy is 1 eV or more lies 0.94 eV higher.", "Direct absorption that is under 1 per μm, but can still matter in a thick piece, begins at the least direct gap of 8.55 eV.", "Some polarisation reaches 1 per μm at 8.97 eV, and at 9.22 eV all of them do, a spread of 0.25 eV. By axis, it is first reached at 9.19 eV along a, 8.97 eV along b and 9.22 eV along c.", "Up to 16 eV, the mean ε₂, smoothed, has a peak of 3.9 at 11.8 eV."]}, "run_times": {"this_property": ["HSE06 single point with band energies (76 atoms, 6 k-points, bands at 6 k-points): 75 s on 32 vCPUs (AMD EPYC).", "r²SCAN single point with independent-particle optics, 2 runs (76 atoms, 20 k-points): 47 s (1 k-point for the optics, 179 empty bands) and 18 min (260 empty bands) on 16 vCPUs (AMD EPYC).", "Together these used 5.8 vCPU-hours."]}}